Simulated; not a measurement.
{"material": "Al(111) on TaN-ended Ta₂N(11−21) (ε-Fe₂N structure)", "family": "metal films on ceramics with which they would react", "design": {"metal": "Al(111)", "substrate": "Ta2N(11-21):TaN"}, "interface": "Al(111) on TaN-ended Ta₂N(11−21) (ε-Fe₂N structure)", "metal_structure": "fcc", "model": "A clean film on a clean face, at 0 K. It is strained to a common cell with at least six of its atoms to a layer, and never to a smaller one or a multiple of that, even where the two lattices match, so it usually meets the face at many different sites. The work of adhesion is the work to part them, or twice the metal's surface energy if that is less. The contact angle follows from it by the Young–Dupré equation.", "method": "r²SCAN+rVV10 with PAW at 450 eV, in the DFT code. The learned potential PET-MAD searched for the face's reconstruction and the film's placing, and DFT relaxed the lowest that it found, with the ceramic's lower half held and the film's outer layers rigid. There is no dipole correction. Each material's crystal and surface energy, and an insulator's band edges, were calculated once beforehand, and aren't among this design's timed runs.", "check_against_measurements": {"summary": "This method failed its check. On 45 pairs that would react, changes in the work of adhesion were 1.3 J/m² from those of liquid drops, mostly read at second hand, where 0.45 was allowed and predicting none gives 0.94. Under half of the large changes had the right sign. The drops' works were divided by 0.78, for temperature. A real drop lies on the products of its reaction, while this film lies on the unreacted crystal. The angle was not scored, and the height and any barrier are unchecked.", "properties": {}}, "warnings": ["This face's ending names its highest atoms, or an ionic crystal's highest cation, which needn't make up its whole outer plane."], "work_of_adhesion_J_per_m2": 2.06, "work_to_part_J_per_m2": 3.06, "work_to_part_before_sides_relax_J_per_m2": 3.53, "work_to_part_by_PET_MAD_J_per_m2": 2.87, "given_back_as_sides_relax_J_per_m2": {"film": 0.11, "ceramic": 0.37}, "contact_angle_degrees": 0, "metal_surface_energy_J_per_m2": 1.03, "ceramic_surface_energy_mean_of_both_faces_J_per_m2": 2.89, "first_layer_above_highest_ceramic_atom_angstrom": 2.22, "first_layer_to_nearest_ceramic_atom": {"Al–Ta": {"least_angstrom": 2.67, "mean_angstrom": 2.79, "film_atoms": 15, "film_atoms_near_the_least": 15, "near_means_within_angstrom": 0.35}, "Al–N": {"least_angstrom": 2.7, "mean_angstrom": 3.26, "film_atoms": 15, "film_atoms_near_the_least": 6, "near_means_within_angstrom": 0.35}}, "in_the_top_angstrom_of_a_cell_of_the_bare_face": "2 N and 6 Ta", "area_angstrom2": 102.1, "film_principal_strains": [0.0233, -0.0347], "angle_as_laid_between_film_shortest_in_plane_bond_and_face_shortest_repeat_degrees": 0.0, "k_mesh": [4, 2, 1], "crystals": ["Ta₂N is indexed in P-31m, with a = 5.279 Å, c = 4.921 Å, as DFT relaxed it. It started from the Materials Project's entry mp-1079438, which PET-MAD relaxed first."], "structure_relaxed_by_PET_MAD": {"cell_angstrom": [[-1.424, 7.075, 0.0], [-14.433, 0.0, 0.0], [0.0, 0.0, 28.283]], "elements": ["Ta", "Ta", "Ta", "Ta", "Ta", "Ta", "N", "N", "Ta", "Ta", "Ta", "Ta", "Ta", "Ta", "N", "N", "N", "N", "Ta", "Ta", "Ta", "Ta", "Ta", "Ta", "N", "N", "Ta", "Ta", "Ta", "Ta", "Ta", "Ta", "N", "N", "N", "N", "Ta", "Ta", "Ta", "Ta", "Ta", "Ta", "N", "N", "Ta", "Ta", "Ta", "Ta", "Ta", "Ta", "N", "N", "N", "N", "Ta", "Ta", "Ta", "Ta", "Ta", "Ta", "N", "N", "Ta", "Ta", "Ta", "Ta", "Ta", "Ta", "N", "N", "N", "N", "Al", "Al", "Al", "Al", "Al", "Al", "Al", "Al", "Al", "Al", "Al", "Al", "Al", "Al", "Al", "Al", "Al", "Al", "Al", "Al", "Al", "Al", "Al", "Al", "Al", "Al", "Al", "Al", "Al", "Al", "Al", "Al", "Al", "Al", "Al", "Al", "Al", "Al", "Al", "Al", "Al", "Al", "Al", "Al", "Al", "Al", "Al", "Al", "Al", "Al", "Al", "Al", "Al", "Al", "Al", "Al", "Al", "Al", "Al", "Al"], "positions_angstrom": [[-3.492, 3.2, 13.483], [-10.691, 2.867, 13.588], [-5.543, 0.556, 13.608], [-12.544, 0.497, 13.657], [-1.568, 5.457, 13.601], [-8.882, 5.247, 13.529], [-6.824, 5.548, 13.329], [-13.918, 5.46, 13.315], [-6.537, 3.436, 13.339], [-13.782, 3.309, 13.272], [-4.694, 5.828, 13.46], [-11.818, 5.523, 13.302], [-1.375, 1.098, 13.379], [-8.442, 1.007, 13.364], [-1.44, 3.321, 13.332], [-8.638, 3.162, 13.321], [-5.051, 2.227, 12.344], [-12.256, 2.14, 12.305], [-6.88, 5.665, 11.261], [-14.096, 5.641, 11.249], [-1.595, 3.324, 11.207], [-8.831, 3.282, 11.206], [-3.548, 0.999, 11.311], [-10.736, 0.923, 11.298], [-1.448, 1.173, 11.169], [-8.63, 1.142, 11.176], [-2.695, 6.11, 10.997], [-9.86, 6.117, 10.93], [-6.535, 1.423, 10.947], [-13.781, 1.358, 10.981], [-4.654, 3.777, 10.882], [-11.815, 3.716, 10.895], [-5.024, 0.216, 9.932], [-12.244, 0.207, 9.931], [-1.192, 4.931, 9.901], [-8.392, 4.902, 9.903], [-1.609, 1.317, 8.951], [-8.826, 1.317, 8.951], [-4.964, 6.033, 8.95], [-12.181, 6.033, 8.95], [-6.894, 3.676, 8.95], [-14.11, 3.676, 8.95], [-4.78, 3.913, 8.749], [-11.996, 3.913, 8.749], [-4.587, 1.798, 8.577], [-11.804, 1.798, 8.577], [-2.651, 4.19, 8.512], [-9.868, 4.19, 8.512], [-7.961, 6.535, 8.568], [-15.178, 6.535, 8.568], [-0.984, 2.823, 5.509], [-8.2, 2.823, 5.509], [-3.046, 0.513, 7.636], [-10.262, 0.513, 7.636], [-4.964, 4.109, 6.603], [-12.181, 4.109, 6.603], [-6.882, 1.699, 6.528], [-14.099, 1.699, 6.528], [-3.001, 6.408, 6.634], [-10.218, 6.408, 6.634], [-8.105, 6.657, 6.272], [-15.322, 6.657, 6.272], [-7.843, 4.531, 6.443], [-15.06, 4.531, 6.443], [-5.987, 6.898, 6.319], [-13.204, 6.898, 6.319], [-2.623, 2.221, 6.433], [-9.84, 2.221, 6.433], [-4.52, 5.732, 5.5], [-11.737, 5.732, 5.5], [-4.789, 1.993, 6.25], [-12.006, 1.993, 6.25], [-6.064, 6.556, 15.984], [-6.148, 11.275, 15.77], [-4.685, 8.742, 15.645], [-8.958, 6.813, 15.774], [-9.043, 11.445, 15.958], [-7.688, 9.09, 15.811], [-11.871, 6.962, 15.548], [-11.934, 11.622, 15.753], [-10.519, 9.195, 15.916], [-14.844, 6.55, 16.034], [-14.641, 11.493, 15.783], [-13.333, 9.123, 15.898], [-17.569, 6.555, 15.722], [-17.699, 11.144, 15.944], [-15.964, 8.981, 15.712], [-6.062, 8.228, 18.146], [-4.615, 5.852, 18.186], [-4.672, 10.548, 18.162], [-8.976, 8.259, 18.158], [-7.54, 5.898, 18.208], [-7.492, 10.584, 18.156], [-11.882, 8.256, 18.113], [-10.451, 5.94, 18.094], [-10.438, 10.645, 18.196], [-14.783, 8.245, 18.19], [-13.313, 5.89, 18.156], [-13.324, 10.646, 18.142], [-17.647, 8.225, 18.09], [-16.258, 5.843, 18.214], [-16.197, 10.571, 18.148], [-6.098, 9.854, 20.479], [-4.661, 7.496, 20.479], [-3.224, 5.138, 20.479], [-8.985, 9.854, 20.479], [-7.548, 7.496, 20.479], [-6.111, 5.138, 20.479], [-11.872, 9.854, 20.479], [-10.435, 7.496, 20.479], [-8.998, 5.138, 20.479], [-14.758, 9.854, 20.479], [-13.321, 7.496, 20.479], [-11.884, 5.138, 20.479], [-17.645, 9.854, 20.479], [-16.208, 7.496, 20.479], [-14.771, 5.138, 20.479], [-6.107, 6.71, 22.783], [-6.094, 11.426, 22.783], [-4.657, 9.068, 22.783], [-8.993, 6.71, 22.783], [-8.981, 11.426, 22.783], [-7.544, 9.068, 22.783], [-11.88, 6.71, 22.783], [-11.867, 11.426, 22.783], [-10.43, 9.068, 22.783], [-14.767, 6.71, 22.783], [-14.754, 11.426, 22.783], [-13.317, 9.068, 22.783], [-17.653, 6.71, 22.783], [-17.641, 11.426, 22.783], [-16.204, 9.068, 22.783]]}, "structure_relaxed_by_DFT": {"cell_angstrom": [[-1.424, 7.075, 0.0], [-14.433, 0.0, 0.0], [0.0, 0.0, 28.283]], "elements": ["Ta", "Ta", "Ta", "Ta", "Ta", "Ta", "N", "N", "Ta", "Ta", "Ta", "Ta", "Ta", "Ta", "N", "N", "N", "N", "Ta", "Ta", "Ta", "Ta", "Ta", "Ta", "N", "N", "Ta", "Ta", "Ta", "Ta", "Ta", "Ta", "N", "N", "N", "N", "Ta", "Ta", "Ta", "Ta", "Ta", "Ta", "N", "N", "Ta", "Ta", "Ta", "Ta", "Ta", "Ta", "N", "N", "N", "N", "Ta", "Ta", "Ta", "Ta", "Ta", "Ta", "N", "N", "Ta", "Ta", "Ta", "Ta", "Ta", "Ta", "N", "N", "N", "N", "Al", "Al", "Al", "Al", "Al", "Al", "Al", "Al", "Al", "Al", "Al", "Al", "Al", "Al", "Al", "Al", "Al", "Al", "Al", "Al", "Al", "Al", "Al", "Al", "Al", "Al", "Al", "Al", "Al", "Al", "Al", "Al", "Al", "Al", "Al", "Al", "Al", "Al", "Al", "Al", "Al", "Al", "Al", "Al", "Al", "Al", "Al", "Al", "Al", "Al", "Al", "Al", "Al", "Al", "Al", "Al", "Al", "Al", "Al", "Al"], "positions_angstrom": [[-3.55, 3.113, 13.49], [-10.742, 2.848, 13.571], [-5.596, 0.528, 13.541], [-12.674, 0.509, 13.599], [-1.621, 5.385, 13.534], [-8.898, 5.208, 13.479], [-6.825, 5.515, 13.353], [-13.979, 5.468, 13.345], [-6.563, 3.423, 13.264], [-13.803, 3.329, 13.264], [-4.697, 5.807, 13.37], [-11.862, 5.575, 13.204], [-1.308, 1.077, 13.338], [-8.443, 1.003, 13.304], [-1.484, 3.252, 13.336], [-8.658, 3.12, 13.338], [-5.067, 2.185, 12.289], [-12.282, 2.137, 12.275], [-6.878, 5.642, 11.248], [-14.097, 5.631, 11.24], [-1.632, 3.319, 11.212], [-8.852, 3.288, 11.208], [-3.551, 0.946, 11.317], [-10.754, 0.908, 11.295], [-1.448, 1.182, 11.17], [-8.646, 1.155, 11.152], [-2.666, 6.118, 10.941], [-9.869, 6.108, 10.9], [-6.546, 1.416, 10.92], [-13.774, 1.393, 10.944], [-4.578, 3.762, 10.884], [-11.77, 3.716, 10.897], [-5.036, 0.212, 9.934], [-12.263, 0.207, 9.932], [-1.17, 4.933, 9.894], [-8.373, 4.915, 9.897], [-1.609, 1.317, 8.951], [-8.826, 1.317, 8.951], [-4.964, 6.033, 8.95], [-12.181, 6.033, 8.95], [-6.894, 3.676, 8.95], [-14.11, 3.676, 8.95], [-4.78, 3.913, 8.749], [-11.996, 3.913, 8.749], [-4.587, 1.798, 8.577], [-11.804, 1.798, 8.577], [-2.651, 4.19, 8.512], [-9.868, 4.19, 8.512], [-7.961, 6.535, 8.568], [-15.178, 6.535, 8.568], [-0.984, 2.823, 5.509], [-8.2, 2.823, 5.509], [-3.046, 0.513, 7.636], [-10.262, 0.513, 7.636], [-4.964, 4.109, 6.603], [-12.181, 4.109, 6.603], [-6.882, 1.699, 6.528], [-14.099, 1.699, 6.528], [-3.001, 6.408, 6.634], [-10.218, 6.408, 6.634], [-8.105, 6.657, 6.272], [-15.322, 6.657, 6.272], [-7.843, 4.531, 6.443], [-15.06, 4.531, 6.443], [-5.987, 6.898, 6.319], [-13.204, 6.898, 6.319], [-2.623, 2.221, 6.433], [-9.84, 2.221, 6.433], [-4.52, 5.732, 5.5], [-11.737, 5.732, 5.5], [-4.789, 1.993, 6.25], [-12.006, 1.993, 6.25], [-6.034, 6.654, 15.945], [-6.132, 11.364, 15.775], [-4.592, 8.884, 15.794], [-8.961, 6.836, 15.741], [-9.006, 11.469, 15.955], [-7.565, 9.116, 15.757], [-11.88, 7.014, 15.483], [-11.954, 11.638, 15.731], [-10.515, 9.22, 15.91], [-14.9, 6.648, 16.031], [-14.689, 11.571, 15.761], [-13.412, 9.149, 15.872], [-17.625, 6.608, 15.7], [-17.707, 11.288, 16.027], [-16.085, 9.086, 15.782], [-6.084, 8.294, 18.144], [-4.624, 5.939, 18.173], [-4.693, 10.626, 18.197], [-8.979, 8.32, 18.145], [-7.551, 5.958, 18.191], [-7.5, 10.652, 18.163], [-11.91, 8.306, 18.107], [-10.468, 5.999, 18.083], [-10.447, 10.692, 18.191], [-14.792, 8.329, 18.185], [-13.324, 5.965, 18.164], [-13.335, 10.706, 18.134], [-17.643, 8.297, 18.151], [-16.271, 5.939, 18.221], [-16.192, 10.662, 18.196], [-6.111, 9.925, 20.478], [-4.674, 7.567, 20.478], [-3.237, 5.208, 20.478], [-8.998, 9.925, 20.478], [-7.56, 7.567, 20.478], [-6.123, 5.208, 20.478], [-11.884, 9.925, 20.478], [-10.447, 7.567, 20.478], [-9.01, 5.208, 20.478], [-14.771, 9.925, 20.478], [-13.334, 7.567, 20.478], [-11.897, 5.208, 20.478], [-17.658, 9.925, 20.478], [-16.22, 7.567, 20.478], [-14.783, 5.208, 20.478], [-6.119, 6.781, 22.781], [-6.106, 11.497, 22.781], [-4.67, 9.139, 22.781], [-9.006, 6.781, 22.781], [-8.993, 11.497, 22.781], [-7.556, 9.139, 22.781], [-11.892, 6.781, 22.781], [-11.88, 11.497, 22.781], [-10.443, 9.139, 22.781], [-14.779, 6.781, 22.781], [-14.767, 11.497, 22.781], [-13.33, 9.139, 22.781], [-17.666, 6.781, 22.781], [-17.653, 11.497, 22.781], [-16.216, 9.139, 22.781]]}, "work_of_adhesion_is_capped": "The calculated work to part is larger than the metal's own work of cohesion, so the work of adhesion is the latter. The work to part is the interface's, and a margin of under about 0.1 J/m² doesn't settle which would break first.", "notes_on_the_results": {"warnings": ["By PET-MAD's energies of known phases, these two would react, by 0.32 eV an atom. This is their contact before any new phase has grown."]}, "run_times": ["search of a film's placings with PET-MAD (132 atoms): 80 s on 16 vCPUs (AMD EPYC).", "r²SCAN+rVV10 relaxation of a slab, 5 runs (60 to 132 atoms): 52 to 484 s each on 16 vCPUs (AMD EPYC, Intel Xeon)."]}